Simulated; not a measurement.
{"formula": "InSbS2", "space_group": "R-3m", "property": "Seebeck coefficient against doping and temperature", "of": {"carriers": "holes"}, "method": {"name": "Boltzmann equation at a constant relaxation time, on r²SCAN's bands with spin–orbit coupling and without rVV10", "program": "The DFT code and BoltzTraP2 26.3.1", "known_error": "In our tests on six undoped semimetals at 300 K, it had the wrong sign in four, and missed the measured coefficients by 9 to 177 μV/K. In later tests with the DFT code on ScAs and WSi₂, whose bands overlap by over 1 eV, it had the right signs, and missed their small coefficients by up to 7 μV/K. Our only test on a doped crystal whose bands overlap by over 0.1 eV in r²SCAN was Cu₃SbSe₄, which is really a semiconductor, and there it missed measured coefficients by up to 340 μV/K."}, "notes": ["Each mass is that of one parabolic band with as many holes and the same conductivity or Seebeck coefficient. Those are of the holes alone, and count the undoped crystal's own among them. The Seebeck mass is null where no such band was found.", "While one sign of carrier conducts, the coefficient depends on how the relaxation time changes with energy, and not on its length. The second set of values has scattering in proportion to the density of states, which in doped crystals missed measurements by more, nearly always falling short, and sometimes had the wrong sign. Among undoped semimetals it had the measured sign in CoSi, NbP, NbAs, TaAs and ScAs, but on r²SCAN's bands not in Fe₂VAl.", "Doping only moves the Fermi level in the static crystal's bands, which is crude at 10²¹ per cm³. Phonon drag and polarons are left out, and whether the crystal can be so doped or so heated isn't calculated."], "caution": "Some of these results are doubtful; see the notes after them.", "structure": {"cell": {"a": 3.701, "c": 24.877}, "sites": [["In", "3a", 0, 0, 0], ["Sb", "3b", 0, 0, 0.5], ["S", "6c", 0, 0, 0.3926]], "relaxed_in": "r²SCAN+rVV10", "starting_structure": "a calculated one from the Alexandria database"}, "values": {"seebeck_coefficient_microvolt_per_K": null}, "ground_state": {"method": "r²SCAN+rVV10", "program": "dft", "energy_above_hull_meV_per_atom": 107, "magnetic_order": "none"}, "notes_on_the_results": {"notes": ["The interpolation puts a band edge 44 meV beyond every calculated level, which is more than our check allows. So the figures are only a guide, and aren't counted as this crystal's values.", "The undoped crystal's own electrons and holes change the coefficient by 10 μV/K or more up to 10²⁰ per cm³ at 300 K, up to 10²¹ at 600 K and up to 10²¹ at 900 K, and the second set's often at heavier doping and lower temperature too. Those values, of which some even have their sign reversed, hang on the overlap, and on giving electrons and holes the same relaxation time. r²SCAN can close a real gap.", "The bands have an overlap of 3.97 eV, against an overlap of 4.37 eV without spin–orbit coupling. A narrow gap or an overlap can change much with the method, and these results with it.", "Within 0.3 eV of their top, the valence bands have maxima at Γ (one valley).", "BoltzTraP2 interpolated the bands from 831 k-points that symmetry leaves distinct, and misses further points in and around the overlap by about 3 meV.", "If the real crystal has a gap, even HSE06 may leave it too narrow or closed, since the structure was relaxed without one, which can move the bonds that set it.", "The undoped values hang on the overlap, and the coefficient above all on the assumption that electrons and holes have the same relaxation time.", "The values without an axis are for grains of all orientations side by side. It can conduct under 5% as well along c as it does at best, so the coefficient there is of little use, and a few carriers of the other sign can set it.", "No doping that was calculated gives the coefficient the carriers' own sign, so they have no power factor."]}, "run_times": {"this_property": ["r²SCAN single point, 2 runs (4 atoms): 4 s (100 k-points) and 12 s (2,700 k-points) on 4 vCPUs (AMD EPYC).", "r²SCAN single point with band energies (4 atoms, 512 k-points, bands at 267 k-points): 12 s on 4 vCPUs (AMD EPYC).", "r²SCAN+SOC single point with band energies, 4 runs (4 atoms, 675 k-points): from 8 s (bands at 50 k-points) to 18 s (bands at 284 k-points) on 16 vCPUs (AMD EPYC), summing to 46 s.", "BoltzTraP2, band interpolation and Boltzmann transport (4 atoms, 10 bands, 831 irreducible k-points): 39 s on 4 vCPUs (Intel Xeon).", "BoltzTraP2, band interpolation and search for valleys (4 atoms, 10 bands, 831 irreducible k-points): 32 s on 4 vCPUs (Intel Xeon).", "Together these used 19 vCPU-minutes."]}}